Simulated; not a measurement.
{"formula": "FeVF6", "space_group": "R-3", "property": "band gap and magnetic moments under pressure", "method": {"name": "r²SCAN+U (U = 2.5 eV on Fe and 1 eV on V), from cells of slightly less and more volume with the shape and atoms relaxed, at 0 K", "program": "dft", "known_error": "In our tests of r²SCAN on nine mostly stiff crystals without moments, the gap's dE/d ln V was on average 1.0 eV from the measured one and its dE/dP 7 meV per GPa, though a soft crystal's error per GPa can be many times that, and those tests say nothing of a magnet's slopes."}, "notes": ["The remaining notes are on the crystal's structure and ground state.", "In our tests on five chlorides and bromides, the gap in r²SCAN with a U was up to 1.5 eV too narrow. We have tested no fluoride, whose gap may be several eV too narrow.", "r²SCAN+U can choose the wrong magnetic order, or give one to a crystal that really has none.", "With a U, an order of the d orbitals can distort a crystal far more than it really does."], "caution": "Some of these results are doubtful; see the notes after them.", "structure": {"cell": {"a": 5.074, "c": 13.466}, "sites": [["Fe", "3a", 0, 0, 0], ["V", "3b", 0, 0, 0.5], ["F", "18f", 0.0014, 0.3843, 0.25]], "relaxed_in": "r²SCAN+U (U = 2.5 eV on Fe and 1 eV on V)", "starting_structure": "a calculated one from the Open Quantum Materials Database"}, "values": {"gap_slope_with_pressure_meV_per_GPa": 25.5, "gap_slope_with_log_volume_eV": -0.63, "least_direct_gap_slope_with_log_volume_eV": -0.19, "log_moment_slope_with_log_volume": -0.02, "hydrostatic_bulk_modulus_GPa": 24.6}, "ground_state": {"method": "r²SCAN+U", "program": "dft", "energy_above_hull_meV_per_atom": 1, "band_gap_eV": 1.19, "magnetic_order": "ferrimagnetic"}, "notes_on_the_results": {"notes": ["With 2% less and more volume (steps of 0.02 in ln V), and the shape and atoms relaxed, in the same magnetic order, the pressure changes by +0.51 and −0.47 GPa, which is a bulk modulus of 24.6 GPa. Each 1% of volume changes a by 0.52% and c by −0.05%.", "The r²SCAN+U gap changes by +12 meV when squeezed and by −13 meV when stretched, so dE/d ln V is −0.63 eV and dE/dP is 25.5 meV per GPa.", "The least direct gap changes by +4 meV when squeezed and by −4 meV when stretched, so its dE/d ln V is −0.19 eV and its dE/dP is 7.8 meV per GPa.", "The integral of the spin density's size, which is 0.84 μB per atom, changes by +0.04% when squeezed and by −0.04% when stretched, so d ln m/d ln V is −0.02. The net moment doesn't change.", "A slope of under 1 eV in the volume is within the method's error, so even its sign is unsure.", "The remaining notes are on the crystal's structure and ground state.", "The crystal's relaxation began in space group Fm-3m with 8 atoms in the primitive cell, and didn't keep that symmetry."]}, "run_times": {"this_property": ["r²SCAN+U relaxation in a fixed cell, 9 runs (32 atoms, 100 k-points, spin-polarised): from 56 s (1 step) to 4.1 min (4 steps) on 16 vCPUs (AMD EPYC), summing to 20 min.", "r²SCAN+U single point, 3 runs (8 atoms, 448 k-points, spin-polarised): 13 to 19 s each on 16 vCPUs (AMD EPYC), summing to 48 s.", "r²SCAN+U single point with band energies, 3 runs (8 atoms, 448 k-points, bands at 112 k-points, spin-polarised): 14 to 15 s each on 16 vCPUs (AMD EPYC), summing to 44 s.", "Together these used 5.8 vCPU-hours."]}}